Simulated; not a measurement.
{"formula": "C4H14F5N2Sc", "space_group": "Ibam", "property": "band gap", "method": {"name": "HSE06, without phonons or spin–orbit coupling, but for the values that name the coupling", "program": "dft"}, "notes": ["Coordinates of k are in the reciprocal axes of the conventional cell."], "values": {"band_gap_eV": 8.82, "gap_type": "direct", "valence_top_at": "zone-boundary point k = (0.5, 0.5, 0)", "conduction_bottom_at": "zone-boundary point k = (0.5, 0.5, 0)", "least_direct_gap_eV": 8.82, "band_gap_with_spin_orbit_eV": 8.81}, "structure": {"cell": {"a": 9.098, "b": 11.274, "c": 8.245}, "sites": [["N", "8j", 0.2127, 0.2837, 0], ["H", "8j", 0.2041, 0.1936, 0], ["H", "16k", 0.0066, 0.3046, 0.1075], ["H", "16k", 0.1386, 0.5, 0.1065], ["H", "16k", 0.2309, 0.1887, 0.3967], ["Sc", "4a", 0, 0, 0.25], ["C", "8j", 0.064, 0.3373, 0], ["C", "8j", 0.0757, 0.4714, 0], ["F", "4c", 0, 0, 0], ["F", "16k", 0.1551, 0.1258, 0.2412]], "relaxed_in": "r²SCAN+rVV10", "starting_structure": "a measured one from the Crystallography Open Database"}, "ground_state": {"method": "r²SCAN+rVV10", "program": "dft", "energy_above_hull_meV_per_atom": 44, "band_gap_eV": 7.25, "magnetic_order": "none"}, "notes_on_the_results": {"notes": ["The valence bands are as high at a point near k = (0.5, 0, 0), to within 0.01 eV.", "The conduction bands are as low at Γ, to within 0.01 eV.", "The gap with spin–orbit coupling is HSE06's, less the 0.01 eV that the coupling takes from the gap in r²SCAN on this structure."], "on_the_method": {"known_error": "In our tests on 19 halides to which it gave over 6 eV, HSE06 was 2 eV narrower than the measured gap on average."}}, "run_times": {"this_property": ["HSE06 single point with band energies (52 atoms, 16 k-points, bands at 5 k-points): 30 s on 16 vCPUs (AMD EPYC).", "r²SCAN single point (52 atoms, 3×3×3 k-mesh): 13 s on 4 vCPUs (AMD EPYC).", "r²SCAN single point (52 atoms, 96 k-points): 10 s on 16 vCPUs (AMD EPYC).", "r²SCAN single point with band energies, 2 runs (52 atoms, 3×3×3 k-mesh): 10 s (bands at 28 k-points) and 12 s (bands at 56 k-points) on 16 vCPUs (AMD EPYC).", "r²SCAN+SOC single point with band energies (52 atoms, 3×3×3 k-mesh, with a search for the band edges over many further k-points): 24 s on 16 vCPUs (AMD EPYC).", "Together these used 24 vCPU-minutes.", "Of these, the runs added for a study of the band edges with spin–orbit coupling (methods run: r²SCAN, r²SCAN+SOC) used 16 vCPU-minutes.", "A calculation may also rest on runs that weren't added for it."]}}